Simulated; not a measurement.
{"formula": "Cs2NpIr3O12", "space_group": "R-3m", "property": "a calculation that gave no result", "of": {"calculation": "the spins' linear response", "settings": {"transition": "Curie", "functional": "r2SCAN"}}, "method": {"name": "the spins' linear response, for the crystal as relaxed in r²SCAN", "program": "dft"}, "notes": ["The remaining notes are on the crystal's structure and ground state.", "A partly filled 5f shell has several states in r²SCAN, and a calculation can end in one that is up to 0.1 eV per atom above the lowest, with another gap and another ranking of the magnetic orders.", "The ground state's moments on neptunium are the spins alone, without the orbital moments that spin–orbit coupling brings. The real moments on neptunium, and their order, may be quite different, or they may vanish.", "r²SCAN puts the filled 5f levels of neptunium too high and the empty ones too low, which can close a gap, and then makes its magnetic order unreliable.", "Without a U, r²SCAN can turn an insulating oxide or halide with moments into a metal.", "The magnetic orders were compared without spin–orbit coupling, which is strong on Ir, and can change which is lowest.", "r²SCAN can give a metal moments that are too large, or that the real one lacks, and can choose the wrong order."], "caution": "The crystal's structure or ground state is in some doubt; see the notes after the results.", "structure": {"cell": {"a": 7.178, "c": 18.605}, "sites": [["Cs", "6c", 0, 0, 0.3824], ["Np", "3a", 0, 0, 0], ["Ir", "9d", 0.5, 0, 0.5], ["O", "18h", 0.1297, 0.8703, 0.1817], ["O", "18h", 0.1356, 0.8644, 0.9365]], "relaxed_in": "r²SCAN", "starting_structure": "a calculated one from the Alexandria database"}, "ground_state": {"method": "r²SCAN", "program": "dft", "energy_above_hull_meV_per_atom": 6, "magnetic_order": "ferrimagnetic"}, "notes_on_the_results": {"notes": ["The calculation in r²SCAN gave no ordering temperature. In this calculation the order doesn't hold, since some of its spins turn over or die, so there are no values.", "The remaining notes are on the crystal's structure and ground state.", "In its magnetic order, a distortion strains the crystal by up to 0.2% and shifts atoms by up to 0.03 Å, which is averaged out in the structure that is given.", "Spin–orbit coupling takes the ground state's density of states at the Fermi level from 0.33 to 0.50 per eV per atom. So large a change may come from a sharp peak, and is then unreliable."]}, "run_times": {"this_calculation": ["r²SCAN single point (18 atoms, 60 k-points, spin-polarised, light settings): 28 s on 16 vCPUs (Intel Xeon)."]}}